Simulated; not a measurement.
{"formula": "MnTeS", "space_group": "F-43m", "property": "refractive index and optical absorption", "method": {"name": "r²SCAN by independent particles, moved to HSE06's gap, without excitons, local fields, phonons or spin–orbit coupling", "program": "dft", "known_error": "In our test on PbTe, whose gap spin–orbit coupling nearly closes, this method falsely made it a solar cell of 28% efficiency."}, "notes": ["In a magnet one shift for all transitions is crude, and those within an ion's own shell, which colour many such crystals, are missing. Its magnetic order, with its orbitals, has less symmetry than the given structure, and so adds to any difference between polarisations. Domains, or warmth, would average that part out. If p, d or f levels of Te form a band edge, spin–orbit coupling mixes them, which can brighten a weak or forbidden transition, though not one that parity forbids.", "Spin–orbit coupling, which is left out, may change the gap and this spectrum.", "HSE06 can hold up moments and open a false gap in a compound that is really a metal, as many with one d electron or a mixed valence are.", "The onsets share the error of HSE06's gap. In our tests on 44 magnetic insulators of 3d metals, HSE06 missed the measured gap, mostly an edge of absorption, by 0.7 eV on average, and was usually too wide.", "The remaining notes are on the crystal's structure and ground state.", "r²SCAN can choose the wrong magnetic order, or give one to a crystal that really has none."], "caution": "Some of these results are doubtful; see the notes after them.", "values": {"refractive_index_at_long_wavelengths": 4.62, "electronic_permittivity": 21.4, "refractive_index_at_589_nm": 3.34, "abbe_number": null, "onset_of_direct_absorption_at_1_per_μm_eV": 0.77, "onset_above_band_gap_eV": 0.4, "onset_of_direct_absorption_at_10_per_μm_eV": 0.93, "direct_absorption_at_589_nm_per_μm": 46, "efficiency_of_an_ideal_solar_cell_0.5_μm_thick_by_direct_absorption_percent": 6.8}, "structure": {"cell": {"a": 10.359}, "sites": [["Mn", "16e", 0.1088, 0.1088, 0.1088], ["Te", "16e", 0.3712, 0.3712, 0.3712], ["S", "16e", 0.8828, 0.8828, 0.8828]], "relaxed_in": "r²SCAN", "starting_structure": "a guess, made by putting other elements into another crystal's structure, and relaxing or resizing it with learned potentials"}, "ground_state": {"method": "r²SCAN", "program": "dft", "energy_above_hull_meV_per_atom": 139, "magnetic_order": "antiferromagnetic"}, "notes_on_the_results": {"notes": ["Spin–orbit coupling takes much of r²SCAN's gap, so this spectrum, which lacks it, may be far from the real one.", "Every transition is moved up by 0.25 eV, which makes the least direct gap 0.71 eV, as in HSE06. The band gap in HSE06 is 0.37 eV, and without phonons nothing is absorbed between the two.", "The transition across r²SCAN's least direct gap is forbidden or nearly so: its Kane energy 2|p|²/m is under 0.01 eV. The first transition at that point whose mean Kane energy is 1 eV or more lies 1.67 eV higher.", "Up to 8 eV, the mean ε₂, smoothed by 0.1 eV, has peaks of 24 at 1.2 eV and 16 at 2.8 eV.", "Light of 589 nm lies above the direct gap, so the index there is the real part of a complex one, which we haven't tested and which can change fast with the wavelength. The mean index doesn't rise from 656 nm to 486, where it is 3.46 and 3.38, so it has no Abbe number.", "Sunlight (AM1.5G) offers 67.3 mA/cm² above the band gap of 0.37 eV, of which a film 500 nm thick on a mirror, with no reflection at its front, absorbs 57.0 by direct transitions. With only the radiative loss of a perfect absorber with that gap, a film's efficiency would be 6.8%.", "The order of its spins splits polarisations that the given structure makes alike, so the spread of the onsets is unsure, and the birefringence may owe something to that order.", "The remaining notes are on the crystal's structure and ground state.", "In its magnetic order, a distortion strains the crystal by up to 2.6% and shifts atoms by up to 0.09 Å, which is averaged out in the structure that is given.", "Calculated moments can open a gap as narrow as this crystal's in one that is really a metal, as r²SCAN's do in TaSe₂, though a real gap may also be wider."]}, "run_times": {"this_property": ["HSE06 single point with band energies, 5 runs (24 atoms, 18 k-points, spin-polarised): from 56 s (bands at 6 k-points) to 77 s (bands at 9 k-points) on 32 vCPUs (AMD EPYC), summing to 5.5 min.", "PBEsol+U single point, 6 runs (24 atoms, 4 k-points, spin-polarised): 9 to 12 s each on 4 vCPUs (AMD EPYC), summing to 63 s.", "PBEsol+U search for the lowest filling of the orbitals (24 atoms, 4 k-points, spin-polarised, light settings): 29 s on 4 vCPUs (AMD EPYC).", "r²SCAN single point with independent-particle optics (24 atoms, 72 k-points, 291 bands, k·p interpolation between the k-points, spin-polarised): 2.3 min on 16 vCPUs (AMD EPYC).", "r²SCAN single point with independent-particle optics (24 atoms, 72 k-points, 1 k-point for the optics, 70 empty bands, spin-polarised): 2.2 min on 16 vCPUs (AMD EPYC).", "Together these used 4.2 vCPU-hours."]}}